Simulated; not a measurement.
{"formula": "Sr3Ti2O7", "space_group": "I4/mmm", "property": "vacancy", "of": {"defect": "Ti vacancy", "charge": 0}, "method": {"name": "r²SCAN supercell, relaxed in a fixed cell", "program": "dft", "known_error": "In 25 pure metals the vacancy's energy was 0.3 eV from the measured one on average and up to 1.1 eV off, and five vacancies other than O's in compounds with a gap were 0.2 to 1.1 eV too low; no alloy or metallic compound was checked, and of magnetic compounds only two oxides, whose O vacancies were 0.3 and 0.9 eV too high."}, "notes": ["Those differ slightly, which adds to the error of any difference between the runs, and can by itself fail a check.", "It is in a supercell of 108 atoms that repeats every 11.7 Å.", "In the compound the chemical potential of Ti is at most its element's, and wherever it is lower, the vacancy costs less by as much.", "Only the neutral defect was calculated, though in a crystal with a gap a charged one may cost less.", "The remaining notes are on the crystal's structure and ground state.", "The gap in r²SCAN is typically 20 to 30% too narrow, by our tests."], "caution": "Some of these results are doubtful; see the notes after them.", "values": {"formation_energy_with_its_atom_put_in_its_element_eV": 14.39, "the_same_with_no_atom_moved_eV": 17.18, "element_as": "ω-Ti (space group P6/mmm, lower in r²SCAN than its usual form)", "change_of_net_moment_muB": 2.0}, "structure": {"cell": {"a": 3.902, "c": 20.343}, "sites": [["Sr", "2a", 0, 0, 0], ["Sr", "4e", 0, 0, 0.1843], ["Ti", "4e", 0, 0, 0.4024], ["O", "2b", 0, 0, 0.5], ["O", "4e", 0, 0, 0.3064], ["O", "8g", 0, 0.5, 0.0961]], "relaxed_in": "r²SCAN", "starting_structure": "a measured one from the Crystallography Open Database"}, "ground_state": {"method": "r²SCAN", "program": "dft", "energy_above_hull_meV_per_atom": 0, "magnetic_order": "none"}, "notes_on_the_results": {"notes": ["Relaxing moves the nearest atoms: 6 O by between 0.68 Å inwards and 0.23 Å outwards. That counts only the distance from the site, and the whole move is up to 1.21 Å. The distances that shorten by 0.4 Å or more, to under 3.6 Å, are 1 O–O from 2.76 to 1.26 Å, 2 O–Sr from 4.66 to 3.57 Å, 1 O–Ti from 4.38 to 3.38 Å, 1 O–O from 3.90 to 3.14 Å and 1 O–O from 3.94 to 3.30 Å.", "The crystal's gap in r²SCAN is 2.35 eV, and the vacancy leaves 2.0 empty states in it, about 0.8 eV above the valence band.", "Many real oxides, nitrides and halides trap a hole on one or two anions beside a cation's vacancy, and a functional without exact exchange tends to spread it. So such a vacancy's empty levels may lie much deeper in the gap, and nothing here shows that it is a shallow acceptor.", "A learned potential (PET-OMat) gave DFT its first guess. It also pushed the atoms around this vacancy to look for other minima, and the lowest that it reached in that way led DFT to the form that counts. Such a search can miss a still lower one. Six further starting structures for DFT had a new bond or two between the vacancy's anions. Those gave no clearly lower form. Also relaxed: the same site from a starting structure with bonded anions, 0.33 eV higher (its largest move is O's 2.42 Å and its shortest new contact is O–O at 1.33 Å); the same site from a starting structure with bonded anions, 1.47 eV higher (its largest move is O's 1.23 Å, its shortest new contact is O–O at 1.46 Å and its highest filled level lies about 1.1 eV above the valence band); the same site from its first guess, 1.51 eV higher (its largest move is O's 0.26 Å); the same site from a starting structure with bonded anions, 2.70 eV higher; the same site from a starting structure with bonded anions, 2.83 eV higher."]}, "run_times": {"this_property": ["The learned potential PET-OMat, relaxations of a supercell with a vacancy (107 atoms, 1 defect position): 2.1 min on 16 vCPUs (Intel Xeon).", "r²SCAN relaxation in a fixed cell, 15 runs (9 k-points): from 66 s (107 atoms, 6 steps) to 4.9 min (107 atoms, 11 steps) on 16 vCPUs, summing to 41 min.", "r²SCAN single point, 20 runs (107 atoms, spin-polarised): from 82 s to 2.7 min (both of those: 9 k-points) on 16 vCPUs (AMD EPYC), summing to 37 min.", "r²SCAN single point, 2 runs (12 atoms): 4 s (81 k-points) and 8 s (144 k-points) on 4 vCPUs.", "r²SCAN single point, 7 runs (107 atoms, 9 k-points, spin-polarised): 4.0 to 6.5 min each on 16 vCPUs (AMD EPYC), summing to 32 min.", "Together these used 30 vCPU-hours.", "Its runs, timed or not, include those on the perfect crystal, but not any shared ones behind its element's energy."]}}